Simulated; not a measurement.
{"series": "Core levels of the products of the adsorption of Hf(NMe2)4 on GaN(10-10)", "what_changes": "how the surface is ended", "about": "These values are gathered from the members' own records, and the series may have further members that aren't given here. A pair of members is compared in the methods that have both. The methods disagree on it if two put it in opposite orders, each by more than any stated margin, and it's otherwise too close to tell if one is within that margin. Signs are counted likewise. A percentage is null where the mean size is within the margin. Agreement between methods doesn't show that they're right.", "quantities": [{"quantity": "Hf 4f7/2 binding energy from the clean face's vacuum level, in eV", "methods_and_checks": ["Plane-wave PAW DFT in VASP 6.6.1, as the difference of total energies with and without a core hole, corrected on a surface for the hole's periodic images. Each functional takes the same structure, which r²SCAN+rVV10 in our DFT code relaxed, mostly from a learned potential's proposal. Each element's binding energies are tied to one measured line, so the functionals' agreement on their size shows little, and it's their changes between members that test them. The runs have a frozen core, and on our test molecules r²SCAN's 2p shifts of Al, Si, P and S were on average 6 to 7% larger than all-electron PySCF's, by up to 0.6 eV, and some metals' were off by as large a share or more. A small shift whose initial- and final-state parts nearly cancel can be off by a larger one. A member with unlike atoms of an element gives the sort that its note names. Unless the quantity names an element, that atom can be of another element from one member to the next, as the one that binds comes first. Outside metals each face has its own zero, its vacuum level, so a change of binding energy between faces includes that of their potentials, and spectra wouldn't show it as it stands. Members can differ in their site and coverage, and their own records have the known errors."], "members": [{"member": "GaN(10-10), with one F on each top Ga and one H on each top N", "note": "4f7/2 of Hf in C8H25HfN4, bonded to 4 N, and to 2 F of the surface; its sort is unchecked against measurements", "r²SCAN": 21.84, "HSE06": 21.89, "PBEsol": 21.46}, {"member": "GaN(10-10), with one OH on each top Ga and one H on each top N", "note": "4f7/2 of Hf in C8H25HfN4, bonded to 4 N, and to 2 O of the surface; its sort is unchecked against measurements", "r²SCAN": 19.75, "HSE06": 19.77, "PBEsol": 19.39}], "agreement": {"margin": 0.1, "all methods": {"on_each_member's_sign": {"agree": 2, "disagree": 0}, "on_each_pair's_order": {"agree": 1, "disagree": 0}}, "HSE06 against r²SCAN": {"on_each_member's_sign": {"agree": 2, "disagree": 0}, "on_each_pair's_order": {"agree": 1, "disagree": 0}, "mean_difference": 0.035, "mean_absolute_difference_as_percent_of_the_mean_size": 0.2, "mean_absolute_difference_in_changes_between_members_as_percent_of_their_mean_size": 1.4}, "PBEsol against r²SCAN": {"on_each_member's_sign": {"agree": 2, "disagree": 0}, "on_each_pair's_order": {"agree": 1, "disagree": 0}, "mean_difference": -0.37, "mean_absolute_difference_as_percent_of_the_mean_size": 1.8, "mean_absolute_difference_in_changes_between_members_as_percent_of_their_mean_size": 1.0}}}, {"quantity": "shift from free Hf(NMe2)4's Hf bonded to 4 N, in eV", "methods_and_checks": ["Plane-wave PAW DFT in VASP 6.6.1, as the difference of total energies with and without a core hole, corrected on a surface for the hole's periodic images. Each functional takes the same structure, which r²SCAN+rVV10 in our DFT code relaxed, mostly from a learned potential's proposal. Each element's binding energies are tied to one measured line, so the functionals' agreement on their size shows little, and it's their changes between members that test them. The runs have a frozen core, and on our test molecules r²SCAN's 2p shifts of Al, Si, P and S were on average 6 to 7% larger than all-electron PySCF's, by up to 0.6 eV, and some metals' were off by as large a share or more. A small shift whose initial- and final-state parts nearly cancel can be off by a larger one. A member with unlike atoms of an element gives the sort that its note names. Unless the quantity names an element, that atom can be of another element from one member to the next, as the one that binds comes first. Outside metals each face has its own zero, its vacuum level, so a change of binding energy between faces includes that of their potentials, and spectra wouldn't show it as it stands. Members can differ in their site and coverage, and their own records have the known errors."], "members": [{"member": "GaN(10-10), with one F on each top Ga and one H on each top N", "note": "4f7/2 of Hf in C8H25HfN4, bonded to 4 N, and to 2 F of the surface; counted from free Hf(NMe2)4's Hf bonded to 4 N; its sort is unchecked against measurements", "r²SCAN": 1.64, "HSE06": 1.7, "PBEsol": 1.54}, {"member": "GaN(10-10), with one OH on each top Ga and one H on each top N", "note": "4f7/2 of Hf in C8H25HfN4, bonded to 4 N, and to 2 O of the surface; counted from free Hf(NMe2)4's Hf bonded to 4 N; its sort is unchecked against measurements", "r²SCAN": -0.45, "HSE06": -0.42, "PBEsol": -0.53}], "agreement": {"margin": 0.1, "all methods": {"on_each_member's_sign": {"agree": 2, "disagree": 0}, "on_each_pair's_order": {"agree": 1, "disagree": 0}}, "HSE06 against r²SCAN": {"on_each_member's_sign": {"agree": 2, "disagree": 0}, "on_each_pair's_order": {"agree": 1, "disagree": 0}, "mean_difference": 0.045, "mean_absolute_difference_as_percent_of_the_mean_size": 4.3, "mean_absolute_difference_in_changes_between_members_as_percent_of_their_mean_size": 1.4}, "PBEsol against r²SCAN": {"on_each_member's_sign": {"agree": 2, "disagree": 0}, "on_each_pair's_order": {"agree": 1, "disagree": 0}, "mean_difference": -0.09, "mean_absolute_difference_as_percent_of_the_mean_size": 8.6, "mean_absolute_difference_in_changes_between_members_as_percent_of_their_mean_size": 1.0}}}, {"quantity": "N 1s binding energy from the clean face's vacuum level, in eV", "methods_and_checks": ["Plane-wave PAW DFT in VASP 6.6.1, as the difference of total energies with and without a core hole, corrected on a surface for the hole's periodic images. Each functional takes the same structure, which r²SCAN+rVV10 in our DFT code relaxed, mostly from a learned potential's proposal. Each element's binding energies are tied to one measured line, so the functionals' agreement on their size shows little, and it's their changes between members that test them. The runs have a frozen core, and on our test molecules r²SCAN's 2p shifts of Al, Si, P and S were on average 6 to 7% larger than all-electron PySCF's, by up to 0.6 eV, and some metals' were off by as large a share or more. A small shift whose initial- and final-state parts nearly cancel can be off by a larger one. A member with unlike atoms of an element gives the sort that its note names. Unless the quantity names an element, that atom can be of another element from one member to the next, as the one that binds comes first. Outside metals each face has its own zero, its vacuum level, so a change of binding energy between faces includes that of their potentials, and spectra wouldn't show it as it stands. Members can differ in their site and coverage, and their own records have the known errors."], "members": [{"member": "GaN(10-10), with one F on each top Ga and one H on each top N", "note": "1s of N in C8H25HfN4, bonded to H, 2 C and Hf; its sort is unchecked against measurements", "r²SCAN": 405.4, "HSE06": 405.52, "PBEsol": 405.38}, {"member": "GaN(10-10), with one OH on each top Ga and one H on each top N", "note": "1s of N in C8H25HfN4, bonded to 2 C and Hf; its sort is unchecked against measurements", "r²SCAN": 401.57, "HSE06": 401.64, "PBEsol": 401.71}], "agreement": {"margin": 0.1, "all methods": {"on_each_member's_sign": {"agree": 2, "disagree": 0}, "on_each_pair's_order": {"agree": 1, "disagree": 0}}, "HSE06 against r²SCAN": {"on_each_member's_sign": {"agree": 2, "disagree": 0}, "on_each_pair's_order": {"agree": 1, "disagree": 0}, "mean_difference": 0.095, "mean_absolute_difference_as_percent_of_the_mean_size": 0.0, "mean_absolute_difference_in_changes_between_members_as_percent_of_their_mean_size": 1.3}, "PBEsol against r²SCAN": {"on_each_member's_sign": {"agree": 2, "disagree": 0}, "on_each_pair's_order": {"agree": 1, "disagree": 0}, "mean_difference": 0.06, "mean_absolute_difference_as_percent_of_the_mean_size": 0.0, "mean_absolute_difference_in_changes_between_members_as_percent_of_their_mean_size": 4.2}}}, {"quantity": "shift from free Hf(NMe2)4's N bonded to 2 C and Hf, in eV", "methods_and_checks": ["Plane-wave PAW DFT in VASP 6.6.1, as the difference of total energies with and without a core hole, corrected on a surface for the hole's periodic images. Each functional takes the same structure, which r²SCAN+rVV10 in our DFT code relaxed, mostly from a learned potential's proposal. Each element's binding energies are tied to one measured line, so the functionals' agreement on their size shows little, and it's their changes between members that test them. The runs have a frozen core, and on our test molecules r²SCAN's 2p shifts of Al, Si, P and S were on average 6 to 7% larger than all-electron PySCF's, by up to 0.6 eV, and some metals' were off by as large a share or more. A small shift whose initial- and final-state parts nearly cancel can be off by a larger one. A member with unlike atoms of an element gives the sort that its note names. Unless the quantity names an element, that atom can be of another element from one member to the next, as the one that binds comes first. Outside metals each face has its own zero, its vacuum level, so a change of binding energy between faces includes that of their potentials, and spectra wouldn't show it as it stands. Members can differ in their site and coverage, and their own records have the known errors."], "members": [{"member": "GaN(10-10), with one F on each top Ga and one H on each top N", "note": "1s of N in C8H25HfN4, bonded to H, 2 C and Hf; counted from free Hf(NMe2)4's N bonded to 2 C and Hf; its sort is unchecked against measurements", "r²SCAN": 2.44, "HSE06": 2.52, "PBEsol": 2.25}, {"member": "GaN(10-10), with one OH on each top Ga and one H on each top N", "note": "1s of N in C8H25HfN4, bonded to 2 C and Hf; counted from free Hf(NMe2)4's N bonded to 2 C and Hf; its sort is unchecked against measurements", "r²SCAN": -1.39, "HSE06": -1.37, "PBEsol": -1.42}], "agreement": {"margin": 0.1, "all methods": {"on_each_member's_sign": {"agree": 2, "disagree": 0}, "on_each_pair's_order": {"agree": 1, "disagree": 0}}, "HSE06 against r²SCAN": {"on_each_member's_sign": {"agree": 2, "disagree": 0}, "on_each_pair's_order": {"agree": 1, "disagree": 0}, "mean_difference": 0.05, "mean_absolute_difference_as_percent_of_the_mean_size": 2.6, "mean_absolute_difference_in_changes_between_members_as_percent_of_their_mean_size": 1.6}, "PBEsol against r²SCAN": {"on_each_member's_sign": {"agree": 2, "disagree": 0}, "on_each_pair's_order": {"agree": 1, "disagree": 0}, "mean_difference": -0.11, "mean_absolute_difference_as_percent_of_the_mean_size": 5.7, "mean_absolute_difference_in_changes_between_members_as_percent_of_their_mean_size": 4.2}}}, {"quantity": "C 1s binding energy from the clean face's vacuum level, in eV", "methods_and_checks": ["Plane-wave PAW DFT in VASP 6.6.1, as the difference of total energies with and without a core hole, corrected on a surface for the hole's periodic images. Each functional takes the same structure, which r²SCAN+rVV10 in our DFT code relaxed, mostly from a learned potential's proposal. Each element's binding energies are tied to one measured line, so the functionals' agreement on their size shows little, and it's their changes between members that test them. The runs have a frozen core, and on our test molecules r²SCAN's 2p shifts of Al, Si, P and S were on average 6 to 7% larger than all-electron PySCF's, by up to 0.6 eV, and some metals' were off by as large a share or more. A small shift whose initial- and final-state parts nearly cancel can be off by a larger one. A member with unlike atoms of an element gives the sort that its note names. Unless the quantity names an element, that atom can be of another element from one member to the next, as the one that binds comes first. Outside metals each face has its own zero, its vacuum level, so a change of binding energy between faces includes that of their potentials, and spectra wouldn't show it as it stands. Members can differ in their site and coverage, and their own records have the known errors."], "members": [{"member": "GaN(10-10), with one F on each top Ga and one H on each top N", "note": "1s of C in C8H25HfN4, bonded to 3 H and N; its sort is unchecked against measurements", "r²SCAN": 291.34, "HSE06": 291.4, "PBEsol": 291.27}, {"member": "GaN(10-10), with one OH on each top Ga and one H on each top N", "note": "1s of C in C8H25HfN4, bonded to 3 H and N; its sort is unchecked against measurements", "r²SCAN": 289.93, "HSE06": 289.98, "PBEsol": 289.9}], "agreement": {"margin": 0.1, "all methods": {"on_each_member's_sign": {"agree": 2, "disagree": 0}, "on_each_pair's_order": {"agree": 1, "disagree": 0}}, "HSE06 against r²SCAN": {"on_each_member's_sign": {"agree": 2, "disagree": 0}, "on_each_pair's_order": {"agree": 1, "disagree": 0}, "mean_difference": 0.055, "mean_absolute_difference_as_percent_of_the_mean_size": 0.0, "mean_absolute_difference_in_changes_between_members_as_percent_of_their_mean_size": 0.7}, "PBEsol against r²SCAN": {"on_each_member's_sign": {"agree": 2, "disagree": 0}, "on_each_pair's_order": {"agree": 1, "disagree": 0}, "mean_difference": -0.05, "mean_absolute_difference_as_percent_of_the_mean_size": 0.0, "mean_absolute_difference_in_changes_between_members_as_percent_of_their_mean_size": 2.8}}}, {"quantity": "shift from free Hf(NMe2)4's C bonded to 3 H and N, in eV", "methods_and_checks": ["Plane-wave PAW DFT in VASP 6.6.1, as the difference of total energies with and without a core hole, corrected on a surface for the hole's periodic images. Each functional takes the same structure, which r²SCAN+rVV10 in our DFT code relaxed, mostly from a learned potential's proposal. Each element's binding energies are tied to one measured line, so the functionals' agreement on their size shows little, and it's their changes between members that test them. The runs have a frozen core, and on our test molecules r²SCAN's 2p shifts of Al, Si, P and S were on average 6 to 7% larger than all-electron PySCF's, by up to 0.6 eV, and some metals' were off by as large a share or more. A small shift whose initial- and final-state parts nearly cancel can be off by a larger one. A member with unlike atoms of an element gives the sort that its note names. Unless the quantity names an element, that atom can be of another element from one member to the next, as the one that binds comes first. Outside metals each face has its own zero, its vacuum level, so a change of binding energy between faces includes that of their potentials, and spectra wouldn't show it as it stands. Members can differ in their site and coverage, and their own records have the known errors."], "members": [{"member": "GaN(10-10), with one F on each top Ga and one H on each top N", "note": "1s of C in C8H25HfN4, bonded to 3 H and N; counted from free Hf(NMe2)4's C bonded to 3 H and N (the mean of 8 such atoms, at 290.92 eV in r²SCAN, which lie from 290.85 to 290.98); its sort is unchecked against measurements", "r²SCAN": 0.42, "HSE06": 0.46, "PBEsol": 0.38}, {"member": "GaN(10-10), with one OH on each top Ga and one H on each top N", "note": "1s of C in C8H25HfN4, bonded to 3 H and N; counted from free Hf(NMe2)4's C bonded to 3 H and N (the mean of 8 such atoms, at 290.92 eV in r²SCAN, which lie from 290.85 to 290.98); its sort is unchecked against measurements", "r²SCAN": -0.98, "HSE06": -0.96, "PBEsol": -0.99}], "agreement": {"margin": 0.1, "all methods": {"on_each_member's_sign": {"agree": 2, "disagree": 0}, "on_each_pair's_order": {"agree": 1, "disagree": 0}}, "HSE06 against r²SCAN": {"on_each_member's_sign": {"agree": 2, "disagree": 0}, "on_each_pair's_order": {"agree": 1, "disagree": 0}, "mean_difference": 0.03, "mean_absolute_difference_as_percent_of_the_mean_size": 4.3, "mean_absolute_difference_in_changes_between_members_as_percent_of_their_mean_size": 1.4}, "PBEsol against r²SCAN": {"on_each_member's_sign": {"agree": 2, "disagree": 0}, "on_each_pair's_order": {"agree": 1, "disagree": 0}, "mean_difference": -0.025, "mean_absolute_difference_as_percent_of_the_mean_size": 3.6, "mean_absolute_difference_in_changes_between_members_as_percent_of_their_mean_size": 2.1}}}]}